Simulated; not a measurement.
{"material": "amorphous Ta₀.₆Mg₀.₄O₁.₉ on Si", "family": "amorphous insulators on silicon, germanium and other cubic channels", "design": {"channel": "Si", "host": "Ta", "guest": "Mg", "share": 0.4, "nitrogen": 0}, "what": "one cell of amorphous Ta₀.₆Mg₀.₄O₁.₉", "formula": "Mg15Ta22O70", "method": "Quenched from the melt with the learned potential PET-MAD, which also gave the vibrations, and relaxed with its cell in r²SCAN (our DFT code). The gap with vibrations is from one snapshot, so its difference from the gap at rest is noisy. A gap is at Γ. It passes over one filled level for every 20 anions, and up to as many empty ones that are spread over fewer than ten atoms. The optical permittivity is from r²SCAN in VASP.", "check_against_measurements": {"summary": "This method failed its check, against internal photoemission from one group on 12 channels and photoemission from seven groups on silicon. Between channels, a change in the insulator's conduction edge over the channel's valence edge was 0.68 eV off (root mean square), where 0.5 was allowed and predicting no change gives 0.70. A change of insulator was 0.69 eV off for electrons, against 0.64, and 0.87 for holes, against 0.92. Without silica, both were about twice as far off as predicting no change. Against internal photoemission, the conduction edges of insulators other than silica lay 0.5 eV too low on silicon, on average, and 0.5 eV too high on germanium. Barriers for holes were 0.7 eV too high on average, and Al₂O₃'s and HfO₂'s on silicon 0.9 to 2.3 eV too high. Nine of the alloy channels weren't compared, SiGe among them. The channel's gap, which the barrier for electrons subtracts, is unchecked, as are the density, the permittivity and the bonds.", "properties": {}}, "caveats": ["By our own rule, a cell is partly crystallised if its cations' strongest Bragg peak is over half a perfect crystal's. Glassy ones have 0.15 to 0.4 of it, and some lie between.", "The hybrid's gaps of these glasses can miss those of real films by about 2 eV either way. Silica's is 9.9 eV against a measured 8.9 (Afanas'ev and Stesmans, 2000)."], "quench_ps": 14.7, "partly_crystallised": false, "density_g_cm3": 6.472, "optical_permittivity_zz": 3.777, "gap_ev": {"r2scan": 4.122, "hse06": 5.198, "dielectric_dependent_pbe0": 6.107, "dielectric_dependent_pbe0_with_vibrations": 6.171}, "cations": {"Mg": {"anions_around": 4.867, "median_bond_angstrom": 2.049}, "Ta": {"anions_around": 5.773, "median_bond_angstrom": 1.964}}, "largest_force_left_ev_angstrom": 0.043, "structure_from_learned_potential": {"lattice_angstrom": [[11.24, 0.0, 0.0], [0.0, 11.24, 0.0], [0.0, 0.0, 11.24]], "sites_fractional": [["Ta", 0.2195, 0.751, 0.8889], ["Mg", 0.5432, 0.0767, 0.4408], ["Ta", 0.8984, 0.0581, 0.7964], ["O", 0.0111, 0.3539, 0.3088], ["Mg", 0.894, 0.7151, 0.6307], ["O", 0.7453, 0.0288, 0.8898], ["Mg", 0.4867, 0.1062, 0.0735], ["O", 0.2858, 0.8003, 0.0329], ["O", 0.9748, 0.725, 0.2132], ["O", 0.1846, 0.8868, 0.8106], ["O", 0.7398, 0.3622, 0.6102], ["Ta", 0.6602, 0.8431, 0.1433], ["O", 0.6025, 0.8558, 0.7273], ["O", 0.5945, 0.7389, 0.0279], ["O", 0.2481, 0.086, 0.9677], ["O", 0.5646, 0.2044, 0.3156], ["O", 0.7728, 0.7674, 0.5079], ["O", 0.0223, 0.4423, 0.0826], ["Mg", 0.6481, 0.3101, 0.9118], ["Ta", 0.8978, 0.3883, 0.7136], ["Mg", 0.397, 0.5403, 0.5196], ["Mg", 0.4494, 0.8473, 0.9879], ["O", 0.6294, 0.6143, 0.7904], ["O", 0.0706, 0.7383, 0.9847], ["Ta", 0.9074, 0.7782, 0.9523], ["O", 0.3941, 0.7425, 0.8391], ["O", 0.0203, 0.7383, 0.4722], ["Mg", 0.724, 0.1888, 0.6176], ["Ta", 0.0646, 0.267, 0.4437], ["O", 0.3868, 0.5634, 0.1234], ["O", 0.5754, 0.89, 0.435], ["Ta", 0.6086, 0.0387, 0.7806], ["O", 0.7769, 0.4119, 0.1226], ["O", 0.5238, 0.9366, 0.1218], ["O", 0.3057, 0.0725, 0.6964], ["O", 0.1792, 0.5106, 0.2555], ["Ta", 0.6875, 0.297, 0.2045], ["O", 0.2097, 0.8625, 0.5825], ["Ta", 0.4227, 0.4109, 0.0336], ["Ta", 0.5215, 0.7138, 0.7305], ["O", 0.9495, 0.3509, 0.5302], ["O", 0.4015, 0.2034, 0.4699], ["O", 0.8183, 0.3919, 0.8622], ["O", 0.3118, 0.2909, 0.7448], ["Ta", 0.8325, 0.0664, 0.3324], ["Ta", 0.4027, 0.2733, 0.2947], ["O", 0.9711, 0.9476, 0.923], ["O", 0.7483, 0.349, 0.3604], ["O", 0.7961, 0.8756, 0.0495], ["O", 0.2914, 0.4478, 0.9246], ["Ta", 0.2331, 0.4542, 0.7699], ["O", 0.8346, 0.6407, 0.0199], ["O", 0.521, 0.3635, 0.1831], ["O", 0.8864, 0.2121, 0.7148], ["O", 0.3035, 0.344, 0.155], ["O", 0.6206, 0.2049, 0.7801], ["O", 0.9819, 0.9515, 0.6704], ["O", 0.1747, 0.6149, 0.7992], ["O", 0.4839, 0.0139, 0.8945], ["O", 0.7311, 0.0904, 0.4599], ["Mg", 0.9086, 0.332, 0.0073], ["O", 0.1875, 0.9345, 0.3569], ["O", 0.4413, 0.254, 0.9727], ["Mg", 0.2039, 0.0699, 0.2472], ["Ta", 0.6001, 0.7251, 0.4219], ["Ta", 0.7868, 0.4613, 0.4764], ["O", 0.8754, 0.7552, 0.7972], ["O", 0.3852, 0.4455, 0.3691], ["O", 0.7226, 0.9925, 0.2199], ["O", 0.0982, 0.9794, 0.1273], ["O", 0.6542, 0.1987, 0.062], ["O", 0.3712, 0.1278, 0.2145], ["Mg", 0.6757, 0.5934, 0.9586], ["Ta", 0.3251, 0.592, 0.275], ["Ta", 0.1283, 0.3625, 0.1863], ["Ta", 0.1442, 0.9912, 0.6764], ["O", 0.3556, 0.5168, 0.681], ["O", 0.4995, 0.6862, 0.5659], ["O", 0.1939, 0.3435, 0.5476], ["O", 0.2826, 0.6524, 0.4551], ["O", 0.0801, 0.1008, 0.8044], ["O", 0.0621, 0.4048, 0.756], ["O", 0.897, 0.9125, 0.3501], ["O", 0.7713, 0.021, 0.6829], ["O", 0.1442, 0.1254, 0.5525], ["Ta", 0.1822, 0.7896, 0.4324], ["Mg", 0.7866, 0.075, 0.056], ["Mg", 0.3569, 0.1507, 0.8547], ["Ta", 0.8918, 0.7424, 0.3538], ["O", 0.0939, 0.2165, 0.0992], ["O", 0.7151, 0.7452, 0.2786], ["O", 0.6535, 0.5574, 0.4626], ["O", 0.8703, 0.5684, 0.3574], ["O", 0.8295, 0.1854, 0.2073], ["O", 0.5632, 0.0592, 0.616], ["Mg", 0.9011, 0.5485, 0.1614], ["Mg", 0.6974, 0.926, 0.5616], ["O", 0.5682, 0.4573, 0.9657], ["O", 0.4816, 0.6793, 0.3194], ["Mg", 0.1334, 0.8086, 0.143], ["O", 0.2314, 0.7353, 0.2637], ["Ta", 0.0887, 0.0807, 0.9935], ["Ta", 0.2895, 0.2119, 0.5951], ["O", 0.9187, 0.1616, 0.9575], ["O", 0.2053, 0.2421, 0.3279], ["O", 0.9787, 0.1309, 0.3943], ["O", 0.8745, 0.5403, 0.626]]}, "structure_after_r2scan": {"lattice_angstrom": [[11.005, -0.127, 0.141], [-0.127, 11.103, -0.005], [0.141, -0.005, 11.479]], "sites_fractional": [["Ta", 0.2089, 0.749, 0.8857], ["Mg", 0.5417, 0.0759, 0.4455], ["Ta", 0.9002, 0.0548, 0.7962], ["O", 0.0113, 0.3589, 0.3079], ["Mg", 0.7893, 0.6872, 0.6743], ["O", 0.7433, 0.0217, 0.8898], ["Mg", 0.4747, 0.1002, 0.0697], ["O", 0.279, 0.7872, 0.0271], ["O", 0.9787, 0.7026, 0.2085], ["O", 0.1868, 0.8901, 0.8074], ["O", 0.7417, 0.3487, 0.6068], ["Ta", 0.6264, 0.8223, 0.1621], ["O", 0.5792, 0.8461, 0.7156], ["O", 0.5908, 0.7341, 0.0256], ["O", 0.2523, 0.0927, 0.9708], ["O", 0.5683, 0.2048, 0.3182], ["O", 0.7589, 0.7628, 0.5145], ["O", 0.0307, 0.4355, 0.0732], ["Mg", 0.6327, 0.2991, 0.9155], ["Ta", 0.8978, 0.3868, 0.7128], ["Mg", 0.3689, 0.53, 0.5218], ["Mg", 0.4469, 0.8386, 0.9804], ["O", 0.6381, 0.6177, 0.7697], ["O", 0.0562, 0.738, 0.9783], ["Ta", 0.8878, 0.7865, 0.9619], ["O", 0.3887, 0.7394, 0.8391], ["O", 0.0484, 0.7579, 0.445], ["Mg", 0.7203, 0.1767, 0.622], ["Ta", 0.0593, 0.2596, 0.4351], ["O", 0.4, 0.5669, 0.1208], ["O", 0.565, 0.8842, 0.4432], ["Ta", 0.6044, 0.0239, 0.7803], ["O", 0.7873, 0.4032, 0.1213], ["O", 0.5077, 0.9292, 0.12], ["O", 0.3136, 0.0896, 0.6959], ["O", 0.1846, 0.5247, 0.2428], ["Ta", 0.6891, 0.2884, 0.2017], ["O", 0.2268, 0.8821, 0.5787], ["Ta", 0.419, 0.4161, 0.0297], ["Ta", 0.5009, 0.6903, 0.7197], ["O", 0.9643, 0.3493, 0.5378], ["O", 0.4099, 0.2178, 0.4729], ["O", 0.8138, 0.3917, 0.858], ["O", 0.3329, 0.3014, 0.7539], ["Ta", 0.8184, 0.0479, 0.329], ["Ta", 0.4075, 0.2797, 0.295], ["O", 0.968, 0.9502, 0.9281], ["O", 0.759, 0.3431, 0.3538], ["O", 0.7834, 0.8727, 0.0733], ["O", 0.2927, 0.4508, 0.9211], ["Ta", 0.2387, 0.4555, 0.7629], ["O", 0.8285, 0.6334, 0.0144], ["O", 0.5275, 0.3624, 0.1792], ["O", 0.8825, 0.2071, 0.7214], ["O", 0.305, 0.347, 0.155], ["O", 0.6124, 0.1932, 0.7851], ["O", 0.9889, 0.9648, 0.6696], ["O", 0.1722, 0.6129, 0.7931], ["O", 0.478, 0.0049, 0.8972], ["O", 0.7321, 0.0812, 0.4654], ["Mg", 0.9046, 0.3369, 0.995], ["O", 0.2107, 0.9634, 0.3571], ["O", 0.4475, 0.2546, 0.9752], ["Mg", 0.1986, 0.0789, 0.2328], ["Ta", 0.6064, 0.7235, 0.4216], ["Ta", 0.7843, 0.4511, 0.4745], ["O", 0.8381, 0.7726, 0.8138], ["O", 0.3907, 0.4605, 0.3584], ["O", 0.6906, 0.9688, 0.251], ["O", 0.0979, 0.969, 0.1217], ["O", 0.6526, 0.189, 0.0642], ["O", 0.3712, 0.137, 0.2141], ["Mg", 0.6721, 0.5985, 0.9417], ["Ta", 0.3333, 0.6053, 0.2689], ["Ta", 0.1287, 0.3675, 0.1852], ["Ta", 0.1555, 0.9978, 0.6819], ["O", 0.3777, 0.5478, 0.6963], ["O", 0.5017, 0.675, 0.5543], ["O", 0.2436, 0.3959, 0.5818], ["O", 0.3051, 0.6677, 0.4399], ["O", 0.0856, 0.1037, 0.8121], ["O", 0.066, 0.3997, 0.7596], ["O", 0.9049, 0.9068, 0.3385], ["O", 0.7698, 0.0081, 0.6867], ["O", 0.147, 0.1582, 0.564], ["Ta", 0.2072, 0.8148, 0.4246], ["Mg", 0.7835, 0.0645, 0.0516], ["Mg", 0.3658, 0.1561, 0.854], ["Ta", 0.9051, 0.7326, 0.3516], ["O", 0.1029, 0.2037, 0.1245], ["O", 0.7353, 0.7323, 0.2874], ["O", 0.6512, 0.5446, 0.4519], ["O", 0.8911, 0.5656, 0.3927], ["O", 0.8232, 0.1625, 0.2044], ["O", 0.5627, 0.0589, 0.6183], ["Mg", 0.9044, 0.5475, 0.1406], ["Mg", 0.686, 0.9228, 0.5652], ["O", 0.5683, 0.4594, 0.9574], ["O", 0.5128, 0.7151, 0.2771], ["Mg", 0.132, 0.7961, 0.1362], ["O", 0.2453, 0.7548, 0.2583], ["Ta", 0.0884, 0.0807, 0.9979], ["Ta", 0.3003, 0.2331, 0.6], ["O", 0.9242, 0.1648, 0.9643], ["O", 0.2149, 0.2594, 0.3432], ["O", 0.9754, 0.1281, 0.3879], ["O", 0.8634, 0.5357, 0.6366]]}, "run_times": ["r²SCAN and HSE06 on the channel's crystal in our DFT code (8 atoms): 26 s on 16 vCPUs (Intel Xeon).", "melt, quench and vibrations of the glass with PET-MAD, 6 runs (107 atoms): 2,184 to 2,443 s each on 4 vCPUs (AMD EPYC).", "r²SCAN relaxation of the glass in our DFT code, 6 runs (107 atoms): 145 to 549 s each on 16 vCPUs (AMD EPYC, Intel Xeon).", "levels of the glass in our DFT code, once with HSE06 and twice with dielectric-dependent PBE0, 6 runs (107 atoms): 219 to 254 s each on 16 vCPUs (AMD EPYC).", "melt and quench of the insulator on the channel with PET-MAD, 10 runs (220 atoms): 977 to 1,294 s each on 16 vCPUs (AMD EPYC).", "r²SCAN relaxation of the stack in our DFT code, 10 runs (220 atoms): 113 to 414 s each on 16 vCPUs (AMD EPYC, Intel Xeon)."]}